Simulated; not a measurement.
{"property": "charge levels of a point defect", "host": "wurtzite AlN", "formula": "AlN", "space_group": "P6_3mc", "defect": "Ti on a site of Al", "symbol": "Ti_Al", "method": "The defects' values and the gaps are calculated by DFT, and not measured. The main ones are the hybrid HSE06's, with PBE0's and r²SCAN's beside them where those were obtained. The program is the DFT code, a plane-wave PAW code, at 420 eV, with one mean-value k-point in each supercell. In every functional the cell is held at r²SCAN's lattice, and the host's sites and the distances between them are r²SCAN's. At each charge r²SCAN relaxed many starts in the small cell (sites, bonds made or broken, spins and random moves), and the best of those in the main cell. HSE06 then relaxed the best few at the charges that might be stable, with further starts where a carrier might settle on one atom. PBE0, whose gap is wider, relaxed HSE06's lowest states again. Charged cells have Kumagai and Oba's correction (Phys. Rev. B 89, 195205), by our own code, with the static permittivity. Band edges are the perfect crystal's in the same functional, a hybrid's from a coarse mesh plus r²SCAN's change to a fine one, and they aren't shifted to the measured gap. As a check of the size, r²SCAN's lowest structures were relaxed again in the large cell. There is no spin–orbit coupling, dispersion term or vibrational energy. Each run's spin is collinear and fixed. Open shells with no net spin were tried only on dangling bonds in a covalent crystal, or where some moments had turned over by themselves. Holes on separate anions were mostly tried only with parallel spins, so their net spin is undecided.", "known_error": "Against 60 measured levels of pairs, most of them in Si and none a deep one in an oxide, this method's HSE06 missed by 0.09 eV on average and by at most 0.42, so close levels or spins may be in the wrong order, and 14 of the 60 came out metastable or at or beyond a band's edge. Against 18 measured binding energies HSE06 missed by 0.21 eV on average and by at most 0.74, nearly always binding too strongly. Other functionals' values weren't checked against measurements. Levels in wide-gap oxides and nitrides are probably less sure, since they move with the share of exact exchange. The large cell moved about 95% of r²SCAN's levels and bindings by 0.09 eV or less, though it tends to move a layered host's further. Searching 61 defects again, with three times the random moves, found a lower state in HSE06 for 5 of them, by 0.2 to 0.5 eV, and at 7 of 183 stable charges.", "definitions": "Each charge has the lowest sites, shape and spin that were found for it, so a level may join states on unlike sites. Levels are thermodynamic. Stable charges, structures and unlabelled values are HSE06's. A level at or just beyond an edge is of a localised state, and may lie inside the real gap, above all where HSE06's is too narrow. Another functional's values are for the same charges, from its own valence band, and may lie outside its own gap. They're left out where no such state was obtained in it, or its lowest isn't counted. A state isn't counted if a carrier has over 30% of its weight spread on the far half of the atoms, so shallow, hydrogen-like levels are missing, and such a donor or acceptor shows as charged across the gap. Nor is one in which the host breaks down at an extreme charge, by joining its anions with more holes than the parts bring or by further atoms leaving their sites, though most that have a milder charge's shape do count, as do most pairs with v_O at +2. Such states weren't searched in full. A state's energy is its cell's less the perfect cell's, with its electrons exchanged at the valence band's top and no reservoir for its atoms. Its nearest atoms are in Å from its middle. An atom's moment is the spin in its share of the cell, which can be a neighbour's dangling bond's. A small v is a vacancy.", "notes_with_values_in_HSE06_unless_they_name_another_method": [], "band_gap_eV": {"HSE06": 5.6, "PBE0": 6.32, "r2SCAN": 4.88}, "stable_charges_in_HSE06": [1, 0, -1], "charge_transition_levels": [{"transition": "(+1/0)", "above_valence_band_eV": {"HSE06": 3.56, "PBE0": 3.93, "r2SCAN": 3.25, "r2SCAN_in_the_large_cell": 3.25}, "below_conduction_band_in_HSE06_eV": 2.04}, {"transition": "(0/-1)", "above_valence_band_eV": {"HSE06": 4.95, "PBE0": 5.33, "r2SCAN": 4.4, "r2SCAN_in_the_large_cell": 4.38}, "below_conduction_band_in_HSE06_eV": 0.65}], "states": [{"method": "HSE06", "charge": 1, "stable_for_fermi_levels_eV": [0.0, 3.56], "net_spin_μB": 0, "structure": "One Ti lies on a 4-fold site of Al, with 4 N at 1.91 to 1.92 Å.", "energy_eV": {"HSE06": -1963.572}, "of_which_Kumagai_Oba_correction_eV": 0.281, "nearest_atoms": ["Ti 0.00 0.00 0.00", "N -1.58 -0.91 -0.56", "N 1.58 -0.91 -0.56", "N 0.00 1.83 -0.56", "N 0.00 0.00 1.92"]}, {"method": "HSE06", "charge": 0, "stable_for_fermi_levels_eV": [3.56, 4.95], "net_spin_μB": 1, "structure": "One Ti lies on a 4-fold site of Al, with 4 N at 1.96 to 2.06 Å. Its largest moments, in μB, are 0.86 on Ti.", "energy_eV": {"HSE06": -1960.008}, "of_which_Kumagai_Oba_correction_eV": 0, "nearest_atoms": ["Ti 0.00 0.00 0.00", "N -1.64 0.95 -0.50", "N 1.69 0.93 -0.52", "N 0.05 -1.93 -0.52", "N 0.01 -0.01 2.06"]}, {"method": "HSE06", "charge": -1, "stable_for_fermi_levels_eV": [4.95, 5.6], "net_spin_μB": 2, "structure": "One Ti lies on a 4-fold site of Al, with 4 N at 2.07 to 2.22 Å. Its largest moments, in μB, are 1.58 on Ti.", "energy_eV": {"HSE06": -1955.058}, "of_which_Kumagai_Oba_correction_eV": 0.13, "nearest_atoms": ["Ti 0.00 0.00 0.00", "N -1.75 1.02 -0.44", "N 1.75 1.02 -0.44", "N 0.00 -2.02 -0.44", "N 0.00 0.00 2.22"]}, {"method": "HSE06", "charge": -2, "stable_for_fermi_levels_eV": null, "net_spin_μB": 3, "structure": "One Ti lies on a 4-fold site of Al, with 4 N at 2.10 to 2.20 Å. Its largest moments, in μB, are 1.88 on Ti.", "energy_eV": {"HSE06": -1948.889}, "of_which_Kumagai_Oba_correction_eV": 0.646}], "search": {"charges_tried": [-3, -2, -1, 0, 1, 2, 3], "r2SCAN_relaxations_in_the_small_cell": 388, "r2SCAN_relaxations_in_the_main_cell": 32, "HSE06_relaxations": 7}, "host_crystal": {"lattice": "relaxed in r²SCAN", "primitive_cell_Å": ["3.1066 0.0000 0.0000", "-1.5533 2.6904 0.0000", "0.0000 0.0000 4.9785"], "atoms_Å": ["Al 0.0000 1.7936 0.0010", "Al 1.5533 0.8968 2.4902", "N 0.0000 1.7936 1.9008", "N 1.5533 0.8968 4.3900"], "static_permittivity_in_r2SCAN_xx_yy_zz": [7.7, 7.7, 9.1], "supercells": {"small": {"atoms": 72, "nearest_image_Å": 9.6}, "main": {"atoms": 160, "nearest_image_Å": 12.4, "matrix": [[-4, 0, 0], [1, -2, 2], [2, 5, 0]], "k_point": [0.188, 0.145, 0.25]}, "large": {"atoms": 320, "nearest_image_Å": 15.9}}}, "run_times": ["search of many r²SCAN relaxations, four at a time, in the small cell, 7 runs (72 atoms): 290 to 1,510 s each on 16 vCPUs (AMD EPYC).", "r²SCAN relaxation, in the main cell, 33 runs: 26 to 250 s each on 8 vCPUs (AMD EPYC).", "HSE06 band edges, in the primitive cell (4 atoms): 8 s on 32 vCPUs (AMD EPYC).", "r²SCAN band edges, in the primitive cell, 2 runs (4 atoms): 6 to 10 s each on 32 vCPUs (AMD EPYC).", "HSE06 relaxation, in the main cell, 8 runs: 5 to 20 s each on one H100.", "r²SCAN relaxation, in the large cell: 29 s on 32 vCPUs (AMD EPYC).", "r²SCAN relaxation, in the large cell, 4 runs: 5 to 10 s each on one H100.", "PBE0 relaxation, in the main cell, 5 runs: 4 to 8 s each on one H100.", "PBE0 band edges, in the primitive cell (4 atoms): 9 s on 32 vCPUs (AMD EPYC)."]}